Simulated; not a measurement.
{"formula": "Tl2(C2H2O4)(C2O4)", "space_group": "P2_1/c", "property": "electronic permittivity and Born charges", "method": {"name": "HSE06 perturbation theory, with the ions held, on the structure from r²SCAN+rVV10", "program": "dft", "known_error": "In our tests of HSE06 on 19 crystals without moments, the electronic permittivity was typically 2% from the measured one, and at worst 35% too low, but no tested crystal was molecular or hydrogen-bonded."}, "notes": ["The indices and the reflectance, at normal incidence, hold well below the gap and above the vibrations, and the polarisability is by Clausius and Mossotti's relation. A single permittivity is a mean over directions, and the single index and the reflectance follow from the mean electronic permittivity. The principal indices are listed lowest first, and the birefringence is their spread.", "Tensors have x along a and y in the plane of a and b, and a Born tensor is that of the atom at its site's listed position, with a row for each direction of the field. An element's sites are numbered in the structure's order.", "The structure's stability wasn't tested in HSE06.", "The values leave out spin–orbit coupling.", "The remaining notes are on the crystal's structure and ground state.", "The gap in r²SCAN+rVV10 is typically 20 to 30% too narrow, by our tests."], "structure": {"cell": {"a": 10.292, "b": 6.253, "c": 6.119, "beta": 94.35}, "sites": [["Tl", "4e", 0.1979, 0.0443, 0.4504], ["H", "4e", 0.2989, 0.571, 0.4359], ["C", "4e", 0.0567, 0.5493, 0.4406], ["C", "4e", 0.4907, 0.5881, 0.4114], ["O", "4e", 0.0306, 0.6816, 0.2915], ["O", "4e", 0.1697, 0.0157, 0.0063], ["O", "4e", 0.371, 0.65, 0.3614], ["O", "4e", 0.4173, 0.164, 0.1749]], "relaxed_in": "r²SCAN+rVV10", "starting_structure": "a calculated one from the Materials Project"}, "values": {"electronic_permittivity": 3.14, "refractive_index": 1.77, "principal_refractive_indices": [1.722, 1.731, 1.858], "birefringence": 0.136, "reflectance_below_the_gap": 0.077, "electronic_polarisability_Å3_per_formula_unit": 19.5, "electronic_permittivity_tensor": [[3.44, 0, 0.06], [0, 2.96, 0], [0.06, 0, 3.01]], "born_charges_e": [{"site": "Tl", "mean": 1.82, "tensor": [[1.67, -0.06, 0.15], [0.03, 1.84, 0.19], [0.09, -0.11, 1.96]]}, {"site": "H", "mean": 0.99, "tensor": [[1.94, 0.57, -0.48], [0.26, 0.53, -0.06], [-0.18, -0.06, 0.49]]}, {"site": "C1", "mean": 1.68, "tensor": [[1.9, -0.69, 0.66], [-0.84, 1.52, -1.02], [0.59, -1.02, 1.61]]}, {"site": "C2", "mean": 1.74, "tensor": [[3.3, -0.06, -0.14], [0.1, 0.96, -0.35], [0.09, -0.35, 0.96]]}, {"site": "O1", "mean": -1.62, "tensor": [[-1.26, 0.24, -0.54], [0.01, -1.75, 0.68], [-0.09, 0.67, -1.85]]}, {"site": "O2", "mean": -1.77, "tensor": [[-2.5, -0.23, -0.16], [-0.69, -1.36, -0.26], [-0.51, -0.24, -1.45]]}, {"site": "O3", "mean": -1.53, "tensor": [[-3.04, 0.25, -0.15], [0.02, -0.79, 0.1], [-0.11, 0.13, -0.76]]}, {"site": "O4", "mean": -1.31, "tensor": [[-2.02, 0.55, 0.66], [0.2, -0.95, -0.27], [0.13, -0.24, -0.97]]}]}, "ground_state": {"method": "r²SCAN+rVV10", "program": "dft", "energy_above_hull_meV_per_atom": 81, "magnetic_order": "none"}, "run_times": {"this_property": ["HSE06 single point (32 atoms, 8 k-points): 27 s on 16 vCPUs (Intel Xeon).", "HSE06 DFPT permittivity and Born charges with their ground state (32 atoms, 8 k-points, further k-points of its own for the field's response): 2.3 min on 16 vCPUs (Intel Xeon).", "Together these used 43 vCPU-minutes."]}}